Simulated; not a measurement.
{"formula": "Sr3Cu4Al2", "space_group": "C2/m", "property": "plasma frequency and Fermi velocity", "method": {"name": "r²SCAN", "program": "The DFT code and BoltzTraP2 26.3.1", "known_error": "In our tests on 28 metals, its plasma frequencies missed the measured ones by 13% in the median and were mostly too high, most of all in the magnets Fe and FeSn, at 1.7 and 2.6 times the measured."}, "notes": ["BoltzTraP2 interpolated the bands from 2023 irreducible k-points. The sums over the Fermi surface are at 300 K, without spin–orbit coupling. The plasma frequency is Drude's, unscreened. All electrons are taken to have one mean free path λ, which isn't calculated. Correlations that make electrons heavier are left out."], "values": {"plasma_frequency_eV": 3.51, "rms_fermi_velocity_1e5_m_per_s": 4.88, "resistivity_times_mean_free_path_1e-16_ohm_m2": 21.9, "lowest_plasma_frequency_eV": 1.8, "highest_plasma_frequency_eV": 4.76, "resistivity_times_mean_free_path_along_best_axis_1e-16_ohm_m2": 13.9, "resistivity_times_mean_free_path_along_worst_axis_1e-16_ohm_m2": 59.6}, "structure": {"cell": {"a": 11.249, "b": 4.343, "c": 8.587, "beta": 101.8}, "sites": [["Sr", "2a", 0, 0, 0], ["Sr", "4i", 0.3772, 0, 0.6159], ["Cu", "4i", 0.0917, 0, 0.6521], ["Cu", "4i", 0.249, 0, 0.9192], ["Al", "4i", 0.3243, 0, 0.2096]], "relaxed_in": "r²SCAN", "starting_structure": "a calculated one from the Alexandria database"}, "ground_state": {"method": "r²SCAN", "program": "dft", "energy_above_hull_meV_per_atom": 35, "magnetic_order": "none"}, "notes_on_the_results": {"notes": ["The plasma frequency is 4.76 eV along b, 3.32 at 23° from the normal to the ab plane and 1.80 at 10° from [10−1], with a root mean square of 3.51. On their own k-mesh, these sums have 0.45 states per eV and atom at the Fermi level.", "The resistivity times λ is 13.9 × 10⁻¹⁶ Ω m² along b, 20.5 at 23° from the normal to the ab plane and 59.6 at 10° from [10−1], with a harmonic mean of 21.9."]}, "run_times": {"this_property": ["r²SCAN single point with band energies, 8 runs (9 atoms, 225 k-points): from 11 s (bands at 121 k-points) to 28 s (bands at 1,011 k-points) on 16 vCPUs (AMD EPYC), summing to 2.8 min.", "BoltzTraP2, band interpolation and Boltzmann transport, 4 runs (9 atoms): from 4 s (5 bands, 121 irreducible k-points) to 27 s (5 bands, 2,023 irreducible k-points) on 4 vCPUs (AMD EPYC), summing to 44 s.", "Together these used 48 vCPU-minutes."]}}